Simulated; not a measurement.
{"formula": "Ba8Pt4Au", "space_group": "Cm", "property": "Mössbauer parameters", "of": {"nucleus": "197Au"}, "method": {"name": "r²SCAN", "program": "dft", "known_error": "Those of linear gold(I) were 11 to 38% too small, and those of square-planar gold(III) up to 1.9 mm/s off, most of all where the measured one is near zero."}, "notes": ["Spin–orbit coupling is left out, which can move the gradients at and beside Pt and Au. In our tests it moved some heavy elements' by next to nothing, and Bi's in Bi₂Se₃ by over half.", "The line was fitted to shifts from −1.47 to +2.45 mm/s, so one outside that range may be further off."], "structure": {"cell": {"a": 22.482, "b": 4.625, "c": 15.058, "beta": 131.36}, "sites": [["Ba", "2a", 0, 0, 0], ["Ba", "2a", 0.023, 0, 0.7427], ["Ba", "2a", 0.0719, 0, 0.4775], ["Ba", "2a", 0.3174, 0, 0.6635], ["Ba", "2a", 0.396, 0, 0.1379], ["Ba", "2a", 0.6439, 0, 0.3251], ["Ba", "2a", 0.691, 0, 0.0599], ["Ba", "2a", 0.7253, 0, 0.8128], ["Pt", "2a", 0.0156, 0, 0.2261], ["Pt", "2a", 0.2094, 0, 0.9343], ["Pt", "2a", 0.5038, 0, 0.8607], ["Pt", "2a", 0.6962, 0, 0.5771], ["Au", "2a", 0.1941, 0, 0.2247]], "relaxed_in": "r²SCAN", "starting_structure": "a calculated one from the Alexandria database"}, "values": {"sites": {"Au": {"isomer_shift_mm_per_s": null, "quadrupole_splitting_mm_per_s": -0.55, "Vzz_1e21_V_per_m2": -4.9, "asymmetry": 0.57, "Vzz_axis": "at 27° to its shortest bond (to Ba)"}}}, "ground_state": {"method": "r²SCAN", "program": "dft", "energy_above_hull_meV_per_atom": 73, "magnetic_order": "none"}, "notes_on_the_results": {"notes": ["The parameters are for atoms at rest. Velocities are for the γ ray of 77.3 keV. The splitting has the sign of eQVzz, for the ground level's tabulated quadrupole moment Q of +547 mb (Stone, IAEA, INDC(NDS)-0833, 2021).", "At Au the isomer shift comes out as +8.41 mm/s.", "By Löwdin's projections in the DFT code, Au's d orbitals hold 9.77 electrons, and dxy + dx²−y² − (dxz + dyz)/2 − dz² is −0.01, with z along the axis of Vzz. These counts move charge from anions to cations, so they compare only between sites with like neighbours, and to about 0.03 electron. A positive imbalance makes Vzz more positive, but uneven p orbitals, which aren't counted, often outweigh it.", "The isomer shift is against a source in Pt, from the density at the nucleus by a straight line that is fitted to the measured shifts of 12 sites. It misses those by nearly a fifth of their range, so the shift isn't given as a value."]}, "run_times": {"this_property": ["r²SCAN single point with electric field gradients (13 atoms, 375 k-points): 67 s on 16 vCPUs (Intel Xeon).", "r²SCAN single point with electric field gradients on a coarser k-mesh as a check (13 atoms, 180 k-points): 98 s on 4 vCPUs (Intel Xeon).", "r²SCAN single point (13 atoms, 180 k-points): 95 s on 16 vCPUs (Intel Xeon).", "Together these used 50 vCPU-minutes."]}}